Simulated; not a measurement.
{"formula": "Sr4VMoO8", "space_group": "C2/m", "property": "dielectric response", "method": {"name": "r²SCAN+U (U = 1 eV on V and 2.7 eV on Mo) finite displacements for the vibrations and the Born charges, by forces and Berry phases, and HSE06 perturbation theory for the electronic permittivity, at 0 K, in its magnetic order and averaged over that order's domains", "program": "dft", "known_error": "In our tests of this method on magnetic insulators in which HSE06 gave a value, most of them with a U, the electronic permittivity was typically 5% from the measured one (12 crystals, whose mean errors reached 10%), and the static one typically 7% (15, many measured at room temperature, whose mean errors reached 21%), but no tested crystal had a moment on a 4d or 5d metal."}, "notes": ["Perturbation theory here doesn't take r²SCAN with spin, so the electronic permittivity is HSE06's, on the same structure.", "The indices and the reflectance, at normal incidence, hold well below the gap and above the vibrations, and the polarisability is by Clausius and Mossotti's relation. A single permittivity is a mean over directions, and the single index and the reflectance follow from the mean electronic permittivity. The principal indices are listed lowest first, and the birefringence is their spread.", "Tensors have x along a and y in the plane of a and b, and a Born tensor is that of the atom at its site's listed position, with a row for each direction of the field. An element's sites are numbered in the structure's order.", "The listed frequencies are harmonic, at Γ and transverse, with each degenerate set given once. Stability away from Γ wasn't calculated.", "The remaining notes are on the crystal's structure and ground state.", "The gap in r²SCAN+U may be too narrow, but a U on Mo or W can also open a gap in a crystal that is really a metal.", "r²SCAN+U can choose the wrong magnetic order, or give one to a crystal that really has none.", "With a U, an order of the d orbitals can distort a crystal far more than it really does."], "caution": "Some of these results are doubtful; see the notes after them.", "structure": {"cell": {"a": 5.515, "b": 12.696, "c": 5.512, "beta": 90.8}, "sites": [["Sr", "4g", 0, 0.3521, 0], ["Sr", "4h", 0, 0.1458, 0.5], ["V", "2a", 0, 0, 0], ["Mo", "2d", 0, 0.5, 0.5], ["O", "4g", 0, 0.1592, 0], ["O", "4h", 0, 0.3385, 0.5], ["O", "4i", 0.246, 0, 0.7527], ["O", "4i", 0.2563, 0, 0.2554]], "relaxed_in": "r²SCAN+U (U = 1 eV on V and 2.7 eV on Mo)", "starting_structure": "a guess, made by putting other elements into another crystal's structure, and relaxing or resizing it with learned potentials"}, "values": {"static_permittivity": 20.0, "electronic_permittivity": 5.22, "ionic_permittivity": 14.8, "refractive_index": 2.28, "principal_refractive_indices": [2.052, 2.252, 2.525], "birefringence": 0.473, "reflectance_below_the_gap": 0.153, "electronic_polarisability_Å3_per_formula_unit": 26.9, "static_permittivity_tensor": [[23.1, 0, -0.6], [0, 14.2, 0], [-0.6, 0, 22.8]], "electronic_permittivity_tensor": [[5.71, 0, 0.65], [0, 4.21, 0], [0.65, 0, 5.73]], "born_charges_e": [{"site": "Sr1", "mean": 2.5, "tensor": [[2.28, 0, 0.1], [0, 2.71, 0], [-0.05, 0, 2.5]]}, {"site": "Sr2", "mean": 2.51, "tensor": [[2.51, 0, -0.06], [0, 2.74, 0], [0.1, 0, 2.28]]}, {"site": "V", "mean": 2.32, "tensor": [[1.51, 0, -3.46], [0, 4.03, 0], [-3.47, 0, 1.43]]}, {"site": "Mo", "mean": 7.52, "tensor": [[8.78, 0, 1.98], [0, 4.99, 0], [1.95, 0, 8.79]]}, {"site": "O1", "mean": -2.37, "tensor": [[-1.83, 0, 0.33], [0, -3.45, 0], [0.35, 0, -1.82]]}, {"site": "O2", "mean": -2.53, "tensor": [[-1.93, 0, -0.17], [0, -3.72, 0], [-0.19, 0, -1.94]]}, {"site": "O3", "mean": -2.65, "tensor": [[-3.28, 0, 1.75], [0, -1.44, 0], [1.77, 0, -3.23]]}, {"site": "O4", "mean": -2.39, "tensor": [[-2.89, 0, -1.22], [0, -1.35, 0], [-1.22, 0, -2.91]]}], "infrared_active_frequencies_cm-1": [106, 122, 140, 144, 149, 199, 218, 244, 249, 250, 269, 317, 363, 378, 380, 393, 403, 451, 485, 598, 666], "permittivity_that_each_adds": [0.22, 0.96, 0.01, 3.46, 2.28, 0.95, 0.37, 0.64, 0.68, 0.0, 0.05, 0.17, 0.76, 0.98, 1.93, 0.07, 0.03, 0.05, 0.2, 0.57, 0.43], "other_optical_frequencies_cm-1": [86, 103, 114, 117, 120, 146, 166, 203, 209, 246, 248, 376, 394, 439, 475, 570, 689, 712], "highest_polar_longitudinal_frequency_cm-1": 746}, "ground_state": {"method": "r²SCAN+U", "program": "dft", "energy_above_hull_meV_per_atom": 0, "magnetic_order": "antiferromagnetic"}, "notes_on_the_results": {"notes": ["Of the 14.8 that the ions add to the mean permittivity, 3.46 comes from the vibration at 144 cm⁻¹ (kinetic energy 47% Sr, 33% O and 11% Mo), 2.28 from that at 149 cm⁻¹ (54% Sr, 27% O and 10% Mo) and 1.93 from that at 380 cm⁻¹ (66% O, 22% V and 12% Mo). The lowest vibration that adds 0.1 or more is at 106 cm⁻¹ (91% Sr), and adds 0.22. The polar vibrations' mean frequency, weighted by what each adds and taken over inverse squares, is 184 cm⁻¹.", "The lowest optical vibration's kinetic energy is 51% Sr and 49% O, and the highest one's 100% O.", "Where the gap without exact exchange is narrow or closed, as it is here, HSE06's electronic permittivity can be far off.", "Whether it has a gap depends on its magnetic state, since it is a metal in at least one other that was tried.", "The structure's symmetry forbids piezoelectricity.", "For comparison, the crystal was relaxed again and calculated wholly in PBEsol, with a U of 4.38 eV on Mo and 2.4 eV on V. Its volume there is 1.8% smaller. Its gap on the k-mesh is then 0.86 eV. That gives a mean electronic permittivity of 8.65 and a static one of 25.0, with the lowest vibration at 72 cm⁻¹. That relaxation, and any run in PBEsol with phonons or Berry phases, count in this record's times, but not in its values.", "The remaining notes are on the crystal's structure and ground state.", "The crystal's relaxation began in space group Cmmm with 14 atoms in the primitive cell, and didn't keep that symmetry.", "The lowest calculated mixture of competing phases rests on the fitted energy of Mo, with which that metal's compounds are usually off by 0.1 eV for each of its atoms, and seldom by over 0.3. Alloys and other metal-rich compounds of Mo are left out in r²SCAN+U, and one of them might lower the mixture."]}, "run_times": {"this_property": ["r²SCAN+U finite-difference Γ-point phonons with their ground state (28 atoms, 72 k-points, spin-polarised): 29 min on 16 vCPUs (Intel Xeon).", "r²SCAN+U single point with Berry-phase polarisation, 43 runs (28 atoms, 150 k-points, spin-polarised): 80 s to 4.3 min each on 16 vCPUs (Intel Xeon), summing to 2.1 h.", "HSE06 single point, with its SCF unconverged (28 atoms, 24 k-points, spin-polarised): 5.9 min on 16 vCPUs (Intel Xeon).", "HSE06 single point (28 atoms, 24 k-points, spin-polarised): 18 min on 16 vCPUs (Intel Xeon).", "HSE06 DFPT permittivity and Born charges with their ground state (28 atoms, 24 k-points, further k-points of its own for the field's response, spin-polarised): 34 min on 32 vCPUs (Intel Xeon).", "PBEsol+U single point, 4 runs (28 atoms, spin-polarised): from 9 s (24 k-points) to 43 s (120 k-points) on 16 vCPUs (Intel Xeon), summing to 1.8 min.", "PBEsol+U search for the lowest filling of the orbitals (28 atoms, 12 k-points, spin-polarised, light settings): 7.3 min on 4 vCPUs (Intel Xeon).", "PBEsol+U relaxation (28 atoms, 60 k-points, spin-polarised, 9 steps): 58 s on 16 vCPUs (Intel Xeon).", "PBEsol+U single point with band energies, 2 runs (28 atoms, 120 k-points, spin-polarised): 47 s (bands at 37 k-points) and 2.4 min (bands at 198 k-points) on 16 vCPUs (Intel Xeon).", "PBEsol+U DFPT Γ-point phonons, permittivity and Born charges with their ground state (28 atoms, 120 k-points, 7×7×7 k-mesh for the density and further k-points of its own for the field's response, spin-polarised): 17 min on 32 vCPUs (Intel Xeon).", "Together these used 76 vCPU-hours."]}}